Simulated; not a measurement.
{"formula": "LaIrSi2", "space_group": "R-3m", "property": "orbital make-up of the electronic states", "method": {"name": "r²SCAN, with Löwdin's projections of the states", "program": "our DFT code", "known_error": "In our tests on 61 crystals, our DFT code and VASP agreed within 0.05 eV on a centre and 1 point on a share nine times in ten, but another choice of orbitals often changes a share by 10 to 60% of itself, and typically moves a centre by 0.1 eV, or by 0.3 for an early metal's d and 0.7 for a metal's p."}, "notes": ["Our DFT code projects the states on free atoms' orbitals, made orthogonal by Löwdin's method, and our own script averages over energy, so counts and shares are approximate.", "A shell's centre is the mean energy of the middle 80% of its filled states, over all its element's atoms, and its marks are the means around their 10% and 90% points. Its count includes its share of the bonds, so a formally empty shell has one too.", "Energies are from the Fermi level, and states are counted down to −12 eV, or −17 for La 5d and Si 3p. A shell may have gaps between its marks, so its centre is a mean and needn't be a level. Weight in a distant band can pull a mark far out, and the centre too.", "Densities of states are of both spins, and are converged to about 5%, except beside narrow peaks and in dips. Those at the Fermi level are averaged over about 0.1 eV, so beside a steep edge they take in its tail.", "The rest of the states lies in shells that aren't named, such as most elements' outer s, or in no orbital, as between the atoms. Most metals' empty p shells aren't projected on, so their neighbours' counts and shares take in part of that weight.", "The d shell of La is wide enough to take in part of the neighbours' states, so its weight in the filled states and at the Fermi level can be too high.", "The f shell of La is empty in the free atom, so its count is mixed in from other states, and its weight in the filled states and at the Fermi level depends much on the projection.", "These states are calculated without spin–orbit coupling, which would split Ir 5d."], "structure": {"cell": {"a": 4.104, "c": 15.947}, "sites": [["La", "3a", 0, 0, 0], ["Ir", "3b", 0, 0, 0.5], ["Si", "6c", 0, 0, 0.2069]], "relaxed_in": "r²SCAN", "starting_structure": "a calculated one from the Alexandria database"}, "values": {"filled_shells": {"La 5d": {"electrons_per_atom": 2.3, "centre_eV": -2.45, "lower_mark_eV": -7.7, "upper_mark_eV": -0.4}, "La 4f": {"electrons_per_atom": 0.2, "centre_eV": -1.81, "lower_mark_eV": -5.6, "upper_mark_eV": -0.3}, "Ir 5d": {"electrons_per_atom": 8.1, "centre_eV": -3.42, "lower_mark_eV": -6.3, "upper_mark_eV": -1.4}, "Si 3p": {"electrons_per_atom": 2.7, "centre_eV": -3.75, "lower_mark_eV": -8.3, "upper_mark_eV": -0.8}}, "states_at_the_fermi_level_per_eV_per_atom": 0.37, "mean_states_per_eV_per_atom_in_ranges_from_the_fermi_level": {"−1.5 to 0 eV": 0.59, "−0.3 to 0 eV": 0.44, "0 to 0.3 eV": 0.34, "0 to 1.5 eV": 0.34}, "shares_at_the_fermi_level_percent": {"Si 3p": 34, "La 5d": 30, "Ir 5d": 23, "La 4f": 5, "the rest": 8}, "states_at_the_fermi_level_per_eV_per_atom_of_its_element": {"La 5d": 0.44, "La 4f": 0.077, "Ir 5d": 0.34, "Si 3p": 0.25}}, "ground_state": {"method": "r²SCAN", "program": "our DFT code", "energy_above_hull_meV_per_atom": 28, "magnetic_order": "none"}, "notes_on_the_results": {"notes": ["Within 1.5 eV of the Fermi level the density of states, per eV and atom and averaged over about 0.1 eV, is highest (0.74) at −1.05 eV. It stays above half of that from −1.68 to −0.03 eV, which reaches beyond those 1.5 eV. Within 1.5 eV of the Fermi level it is lowest (0.13) at +1.35 eV.", "The remaining notes are on the crystal's structure and ground state.", "The crystal lies 28 meV per atom above another structure of this formula, one built by analogy with a form of CeIrSi₂, in space group Cmcm."]}, "run_times": {"this_property": ["Our DFT code, r²SCAN single point with density of states (4 atoms, 10×10×10 k-mesh, 19×19×19 k-mesh for the density of states): 10 s on 16 vCPUs (AMD EPYC)."]}}